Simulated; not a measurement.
{"formula": "CoPdAs", "space_group": "P4/nmm", "property": "plasma frequency and Fermi velocity", "method": {"name": "r²SCAN", "program": "The DFT code and BoltzTraP2 26.3.1", "known_error": "In our tests on 28 metals, its plasma frequencies missed the measured ones by 13% in the median and were mostly too high, most of all in the magnets Fe and FeSn, at 1.7 and 2.6 times the measured."}, "notes": ["BoltzTraP2 interpolated the bands from 581 irreducible k-points. The sums over the Fermi surface are at 300 K, without spin–orbit coupling. The plasma frequency is Drude's, unscreened. All electrons are taken to have one mean free path λ, which isn't calculated. Correlations that make electrons heavier are left out."], "caution": "The crystal's structure or ground state is in some doubt; see the notes after the results.", "structure": {"origin_choice": 2, "cell": {"a": 3.682, "c": 6.063}, "sites": [["Co", "2a", 0.75, 0.25, 0], ["Pd", "2c", 0.25, 0.25, 0.3675], ["As", "2c", 0.25, 0.25, 0.7713]], "relaxed_in": "r²SCAN", "starting_structure": "a calculated one from the Open Quantum Materials Database"}, "values": {"plasma_frequency_eV": 2.8, "rms_fermi_velocity_1e5_m_per_s": 4.77, "resistivity_times_mean_free_path_1e-16_ohm_m2": 31.4, "lowest_plasma_frequency_eV": 2.37, "highest_plasma_frequency_eV": 2.99, "resistivity_times_mean_free_path_along_best_axis_1e-16_ohm_m2": 27.4, "resistivity_times_mean_free_path_along_worst_axis_1e-16_ohm_m2": 43.9}, "ground_state": {"method": "r²SCAN", "program": "dft", "energy_above_hull_meV_per_atom": 0, "magnetic_order": "none"}, "notes_on_the_results": {"notes": ["The plasma frequency is 2.99 eV in the ab plane and 2.37 along c, with a root mean square of 2.80. On their own k-mesh, these sums have 0.18 states per eV and atom at the Fermi level.", "The resistivity times λ is 27.4 × 10⁻¹⁶ Ω m² in the ab plane and 43.9 along c, with a harmonic mean of 31.4.", "The remaining notes are on the crystal's structure and ground state.", "Learned potentials relaxed some other structures of this formula and put them higher, and DFT didn't calculate them, so one may still be lower."]}, "run_times": {"this_property": ["r²SCAN single point with band energies, 4 runs (6 atoms, 512 k-points): from 12 s (bands at 105 k-points) to 27 s (bands at 320 k-points) on 4 vCPUs (AMD EPYC), summing to 74 s.", "r²SCAN single point with band energies (6 atoms, 512 k-points, bands at 581 k-points): 12 s on 16 vCPUs (AMD EPYC).", "BoltzTraP2, band interpolation and Boltzmann transport, 3 runs (6 atoms): from 4 s (5 bands, 105 irreducible k-points) to 5 s (6 bands, 581 irreducible k-points) on 4 vCPUs (Intel Xeon), summing to 13 s.", "Together these used 9.0 vCPU-minutes."]}}